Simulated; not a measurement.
{"formula": "Zr3Ta3N", "space_group": "Fd-3m", "property": "surface energy and work function", "of": {"face": "(1 1 0)", "terminations": ["half a plane of Ta, with 2 Zr at 0.16 Å beneath it as cut", "half a plane of Ta, with Zr2Ta3N at 1.48 Å beneath it as cut"]}, "method": {"name": "r²SCAN on a slab", "program": "dft", "known_error": "In our r²SCAN tests, work functions were 0.2 eV too low on average and up to 0.7 (37 faces of 16 crystals), and five elements' mean surface energies within 21% of measurement; compounds' are untested."}, "notes": ["The surface stress is rough: in our test on one face of a metal, it went from 0.8 to 1.9 N/m with the mesh and the thickness.", "The cut leaves half of one plane on each side, and a face that ends in a whole plane can have very different values.", "The cut breaks 19.5 Zr–Ta (2.99 to 3.29 Å), 17.7 Zr–Zr (3.29 to 3.37 Å), 8.9 Ta–Ta (2.73 to 2.97 Å) and 5.3 Zr–N (2.35 Å) bonds per nm², for the two new faces together.", "The slab's two sides differ, so its energy and stress are their means, and any pair of numbers is in the order of the terminations.", "The slab is bare and stoichiometric. A learned potential (PET-OMat) chose its cut and starting positions, from which r²SCAN relaxed it, with its middle held. A reconstruction may have been missed, and no other thickness was tried.", "The values leave out spin–orbit coupling."], "structure": {"origin_choice": 2, "cell": {"a": 12.623}, "sites": [["Zr", "48f", 0.4407, 0.125, 0.125], ["Ta", "16c", 0, 0, 0], ["Ta", "32e", 0.2081, 0.2081, 0.2081], ["N", "16d", 0.5, 0.5, 0.5]], "relaxed_in": "r²SCAN", "starting_structure": "a calculated one from the Alexandria database", "slab": {"atoms": 84, "thickness_A": 13.4, "surface_cell": {"a": 8.93, "b": 12.62, "gamma": 90.0}}}, "values": {"mean_surface_energy_J_per_m2": 2.14, "work_function_eV": [3.55, 3.69], "mean_tensile_surface_stress_averaged_over_directions_N_per_m": 2.3, "outer_atoms_move_out_from_slab_middle_A": [{"Ta": -0.02}, {"Ta": -0.12}]}, "ground_state": {"method": "r²SCAN", "program": "dft", "energy_above_hull_meV_per_atom": 85, "magnetic_order": "none"}, "notes_on_the_results": {"notes": ["Another cut of this face gives 2.04 J/m², as the mean of its two sides."]}, "run_times": {"this_property": ["The learned potential PET-OMat, first guess at the structure, which DFT may not use (28 atoms): 8 s on 4 vCPUs (Intel Xeon).", "The learned potential PET-OMat, screening and relaxations of candidate slabs, 3 runs (at most 112 atoms): from 78 s (1 face) to 4.1 min (7 faces) on 16 vCPUs (Intel Xeon), summing to 7.0 min.", "r²SCAN relaxation in a fixed cell, 5 runs (cell with vacuum): from 45 s (56 atoms, 25 k-points, 5 steps) to 5.1 min (84 atoms, 15 k-points, 6 steps) on 16 vCPUs, summing to 11 min.", "r²SCAN single point, 8 runs: from 1.7 min to 3.4 min (both of those: 56 atoms, 49 k-points, cell with vacuum) on 16 vCPUs, summing to 20 min.", "Together these used 10 vCPU-hours.", "These runs were for 5 cuts of its faces together."]}}